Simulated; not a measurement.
{"formula": "N2H9InP2O8", "space_group": "Fdd2", "property": "electric field gradients and quadrupole couplings", "method": {"name": "r²SCAN", "program": "dft", "known_error": "In our tests on 74 crystals, 83 quadrupole couplings of various elements lay typically 10% from the measured ones, and within 25% four times in five, though small ones can be far off."}, "notes": ["The gradients are for atoms at rest. Vzz is the tensor's principal value of largest size. A coupling is the size of eQVzz/h, for the isotope's tabulated quadrupole moment Q (Stone, IAEA, INDC(NDS)-0833, 2021). A site's number counts its element's sites in the structure's order.", "Spin–orbit coupling is left out, which can move the gradients at and beside In. In our tests it moved some heavy elements' by next to nothing, and Bi's in Bi₂Se₃ by over half.", "Our tests had no ²H, and no ¹⁴N in a molecule. Where water or a CH₃, NH₃ or NH₄ group turns, a measured coupling is an average, and can be far smaller.", "The remaining notes are on the crystal's structure and ground state.", "The gap in r²SCAN is typically 20 to 30% too narrow, by our tests."], "values": {"sites": {"N": {"Vzz_1e21_V_per_m2": -0.81, "asymmetry": 0.44, "isotope": "14N", "quadrupole_coupling_size_MHz": 0.4, "highest_NQR_line_MHz": 0.345}, "H1": {"Vzz_1e21_V_per_m2": 0.42, "asymmetry": 0.13, "isotope": "2H", "quadrupole_coupling_size_MHz": 0.029, "highest_NQR_line_MHz": 0.023}, "H2": {"Vzz_1e21_V_per_m2": 2.93, "asymmetry": 0.03, "isotope": "2H", "quadrupole_coupling_size_MHz": 0.203, "highest_NQR_line_MHz": 0.154}, "H3": {"Vzz_1e21_V_per_m2": 2.74, "asymmetry": 0.02, "isotope": "2H", "quadrupole_coupling_size_MHz": 0.189, "highest_NQR_line_MHz": 0.143}, "H4": {"Vzz_1e21_V_per_m2": 2.9, "asymmetry": 0.02, "isotope": "2H", "quadrupole_coupling_size_MHz": 0.201, "highest_NQR_line_MHz": 0.151}, "H5": {"Vzz_1e21_V_per_m2": 2.38, "asymmetry": 0.01, "isotope": "2H", "quadrupole_coupling_size_MHz": 0.164, "highest_NQR_line_MHz": 0.124}, "In": {"Vzz_1e21_V_per_m2": 4.21, "asymmetry": 0.01, "Vzz_axis": "at 80° to its shortest bond (to O)", "isotope": "115In", "quadrupole_coupling_size_MHz": 78.6, "highest_NQR_line_MHz": 13.1}, "P": {"Vzz_1e21_V_per_m2": 1.64, "asymmetry": 0.75}, "O1": {"Vzz_1e21_V_per_m2": 10.3, "asymmetry": 0.3, "isotope": "17O", "quadrupole_coupling_size_MHz": 6.39, "highest_NQR_line_MHz": 1.88}, "O2": {"Vzz_1e21_V_per_m2": 10.1, "asymmetry": 0.23, "isotope": "17O", "quadrupole_coupling_size_MHz": 6.26, "highest_NQR_line_MHz": 1.86}, "O3": {"Vzz_1e21_V_per_m2": 9.31, "asymmetry": 0.57, "isotope": "17O", "quadrupole_coupling_size_MHz": 5.77, "highest_NQR_line_MHz": 1.64}, "O4": {"Vzz_1e21_V_per_m2": 10.0, "asymmetry": 0.3, "isotope": "17O", "quadrupole_coupling_size_MHz": 6.2, "highest_NQR_line_MHz": 1.83}}}, "structure": {"cell": {"a": 9.055, "b": 17.661, "c": 9.842}, "sites": [["N", "16b", 0.0759, 0.101, 0], ["H", "8a", 0, 0, 0.7196], ["H", "16b", 0.0232, 0.3742, 0.5242], ["H", "16b", 0.0739, 0.0763, 0.905], ["H", "16b", 0.1606, 0.1395, -0.0059], ["H", "16b", 0.1474, 0.3107, 0.3232], ["In", "8a", 0, 0, 0.3567], ["P", "16b", 0.0339, 0.2988, 0.8758], ["O", "16b", 0.019, 0.1218, 0.3393], ["O", "16b", 0.0775, 0.2521, 0.751], ["O", "16b", 0.0807, 0.0537, 0.7248], ["O", "16b", 0.0905, 0.247, 0.4444]], "relaxed_in": "r²SCAN", "starting_structure": "a measured one from the Crystallography Open Database"}, "ground_state": {"method": "r²SCAN", "program": "dft", "energy_above_hull_meV_per_atom": 0, "magnetic_order": "none"}, "notes_on_the_results": {"notes": ["Among the atoms of In, Vzz lies along 2 different directions.", "By Löwdin's projections, In's p orbital along the axis of Vzz holds 0.36 electrons, and the two across it 0.38 each on average. These counts move charge from anions to cations, so they compare only between sites with like neighbours, and to about 0.03 electron. In our tests an imbalance of under 0.2 electron followed the gradient poorly."]}, "run_times": {"this_property": ["r²SCAN single point with electric field gradients (44 atoms, 135 k-points): 15 s on 16 vCPUs (AMD EPYC).", "r²SCAN single point (44 atoms, 135 k-points): 25 s on 16 vCPUs (AMD EPYC).", "Together these used 11 vCPU-minutes."]}}